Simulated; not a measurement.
{"formula": "Ba2Zn3GaAl4", "space_group": "P-4m2", "property": "plasma frequency and Fermi velocity", "method": {"name": "r²SCAN", "program": "The DFT code and BoltzTraP2 26.3.1", "known_error": "In our tests on 28 metals, its plasma frequencies missed the measured ones by 13% in the median and were mostly too high, most of all in the magnets Fe and FeSn, at 1.7 and 2.6 times the measured."}, "notes": ["BoltzTraP2 interpolated the bands from 594 irreducible k-points. The sums over the Fermi surface are at 300 K, without spin–orbit coupling. The plasma frequency is Drude's, unscreened. All electrons are taken to have one mean free path λ, which isn't calculated. Correlations that make electrons heavier are left out."], "values": {"plasma_frequency_eV": 4.61, "rms_fermi_velocity_1e5_m_per_s": 7.02, "resistivity_times_mean_free_path_1e-16_ohm_m2": 17.3, "lowest_plasma_frequency_eV": 3.32, "highest_plasma_frequency_eV": 5.14, "resistivity_times_mean_free_path_along_best_axis_1e-16_ohm_m2": 13.8, "resistivity_times_mean_free_path_along_worst_axis_1e-16_ohm_m2": 34.0}, "structure": {"cell": {"a": 4.466, "c": 11.251}, "sites": [["Ba", "2g", 0, 0.5, 0.2468], ["Zn", "1a", 0, 0, 0], ["Zn", "2g", 0, 0.5, 0.6309], ["Ga", "1b", 0.5, 0.5, 0], ["Al", "1c", 0.5, 0.5, 0.5], ["Al", "1d", 0, 0, 0.5], ["Al", "2g", 0, 0.5, 0.8718]], "relaxed_in": "r²SCAN", "starting_structure": "a calculated one from the Alexandria database"}, "ground_state": {"method": "r²SCAN", "program": "dft", "energy_above_hull_meV_per_atom": 34, "magnetic_order": "none"}, "notes_on_the_results": {"notes": ["The plasma frequency is 5.14 eV in the ab plane and 3.32 along c, with a root mean square of 4.61. On their own k-mesh, these sums have 0.37 states per eV and atom at the Fermi level.", "The resistivity times λ is 13.8 × 10⁻¹⁶ Ω m² in the ab plane and 34.0 along c, with a harmonic mean of 17.3."]}, "run_times": {"this_property": ["r²SCAN single point with band energies (10 atoms, 196 k-points, bands at 45 k-points): 22 s on 4 vCPUs (Intel Xeon).", "r²SCAN single point with band energies, 6 runs (10 atoms, 196 k-points): from 12 s (bands at 105 k-points) to 31 s (bands at 320 k-points) on 16 vCPUs (Intel Xeon), summing to 2.1 min.", "BoltzTraP2, band interpolation and Boltzmann transport, 4 runs (10 atoms, 5 bands): from 5 s (105 irreducible k-points) to 9 s (594 irreducible k-points) on 4 vCPUs (AMD EPYC), summing to 27 s.", "Together these used 37 vCPU-minutes."]}}